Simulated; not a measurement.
{"formula": "ScHfN2", "space_group": "P4/mmm", "property": "relaxed structure and formation energy", "method": {"name": "r²SCAN", "program": "dft", "known_error": "On compounds other than oxides and halides in our tests, it missed measured formation enthalpies by 0.06 eV per atom and volumes by 1.6% on average. Its competing phases and elements may have used any of our builds. Put on one zero, their energies agreed within 0.13 meV per atom in nine of ten, but about one magnetic run in fifty ended in another state."}, "notes": ["A learned potential took the relaxation's first steps, and DFT finished it. No distortion of lower symmetry was looked for, except any that an order of spins or orbitals brings, so the crystal may be unstable against one.", "The values with spin–orbit coupling rest on a further run, with no atom moved. All the others leave it out.", "The hull is built from a list of measured and predicted phases of these elements, in the same method. Most of those were relaxed by a learned potential and then loosely by DFT, which in a few left the potential's cell as it was.", "In our tests the cohesive energies of 22 transition metals missed by 0.4 eV per atom on average, and a compound carries its elements' errors in proportion.", "The states at the Fermi level are averaged over about 0.1 eV.", "A label such as N1 counts that element's sites, in the structure's order.", "The formation energy is relative to hcp Sc (ferromagnetic in r²SCAN, unlike the real metal; the moments lower that metal by about 40 meV per Sc atom), hcp Hf and N₂ molecules."], "values": {"formation_energy_eV_per_atom": -2.113, "energy_above_hull_meV_per_atom": 0, "cohesive_energy_eV_per_atom": 7.1, "band_gap_eV": 0.0, "states_at_fermi_level_per_eV_per_atom": 0.21, "unenhanced_sommerfeld_coefficient_mJ_per_K2_per_mol_of_atoms": 0.49, "density_g_per_cm3": 9.14, "volume_Å3_per_atom": 11.42, "magnetic_order": "none", "formation_energy_with_spin_orbit_eV_per_atom": -2.11, "band_gap_with_spin_orbit_eV": 0.0, "states_at_fermi_level_with_spin_orbit_per_eV_per_atom": 0.21, "dimensions_of_bonding": 3, "is_polar": false, "nearest_neighbours_Å": {"Hf–N": 2.25, "Sc–N": 2.25}, "neighbours": {"Sc": "6 N at 2.25 Å, 8 Hf at 3.18 Å and 4 Sc at 3.19 Å [ScN₆ octahedron]", "Hf": "6 N at 2.25 Å, 8 Sc at 3.18 Å and 4 Hf at 3.19 Å [HfN₆ octahedron]", "N1": "2 Sc at 2.25 Å and 4 Hf at 2.25 Å", "N2": "2 Hf at 2.25 Å and 4 Sc at 2.25 Å"}, "lowest_mixture_of_other_formulas": [{"formula": "Sc5Hf3N8", "space_group": "R-3m", "share_of_atoms": 0.5, "formation_energy_eV_per_atom": -2.153, "structure_is_from": "Alexandria"}, {"formula": "Sc3Hf5N8", "space_group": "R-3m", "share_of_atoms": 0.5, "formation_energy_eV_per_atom": -2.062, "structure_is_from": "Alexandria"}], "energy_above_that_mixture_meV_per_atom": -5}, "structure": {"cell": {"a": 3.187, "c": 4.494}, "sites": [["Sc", "1a", 0, 0, 0], ["Hf", "1d", 0.5, 0.5, 0.5], ["N", "1b", 0, 0, 0.5], ["N", "1c", 0.5, 0.5, 0]], "relaxed_in": "r²SCAN", "before_relaxation": {"source": "a calculated one from the Open Quantum Materials Database", "space_group": "P4/mmm", "cell": {"a": 3.188, "c": 4.488}, "sites": [["Sc", "1a", 0, 0, 0], ["Hf", "1d", 0.5, 0.5, 0.5], ["N", "1b", 0, 0, 0.5], ["N", "1c", 0.5, 0.5, 0]]}}, "notes_on_the_results": {"notes": ["Through its 6 N, Sc shares edges with 4 Sc and 8 Hf, and corners with 6 Sc (Sc–N–Sc 180°). Through its 6 N, Hf shares edges with 8 Sc and 4 Hf, and corners with 6 Hf (Hf–N–Hf 180°).", "Another structure of this formula, one from Alexandria in space group R-3m, lies 2 meV per atom above the crystal, which counts as a tie, and has nearly the same volume.", "No lower state came from starting with parallel spins."]}, "run_times": {"relaxation_and_ground_state": ["The learned potential PET-MAD, first guess at the structure, which DFT may not use (4 atoms): 8 s on 4 vCPUs (Intel Xeon).", "r²SCAN single point, 4 runs (4 atoms): from 3 s (245 k-points, spin-polarised) to 5 s (720 k-points, spin-polarised, light settings) on 4 vCPUs (AMD EPYC), summing to 15 s.", "r²SCAN relaxation (4 atoms, 768 k-points, 5 steps): 6 s on 4 vCPUs (AMD EPYC).", "r²SCAN relaxation (4 atoms, 4,500 k-points, 4 steps): 6 s on 16 vCPUs (AMD EPYC).", "r²SCAN single point with band energies (4 atoms, 864 k-points, bands at 414 k-points): 6 s on 4 vCPUs (AMD EPYC).", "r²SCAN single point with density of states (4 atoms, 2,916 k-points): 7 s on 4 vCPUs (AMD EPYC).", "r²SCAN+SOC single point with density of states (4 atoms, 2,916 k-points): 9 s on 16 vCPUs (AMD EPYC).", "Together these used 6.8 vCPU-minutes."]}}